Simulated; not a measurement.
{"formula": "LaRu2Al10", "space_group": "Cmcm", "property": "Bader charges", "method": {"name": "r²SCAN, with Bader's analysis of the density", "program": "our DFT code", "known_error": "In our tests on over 100 crystals, our DFT code's and VASP's mean charges of an element differed by 0.01 e in the median, and by about 0.3 e at most, in perchlorates, where our DFT code's match a calculation with all the electrons."}, "notes": ["Sites are numbered by element in the order of the structure's list, and are given only where an element's atoms differ by 0.05 e or more.", "A Bader charge is not an oxidation state: in a salt it's usually smaller, and in an alloy it also counts how the atoms share the space.", "Our own script averages the atoms' charges, and gives any maximum of the density on a bond between two like atoms of a non-metal or metalloid to those atoms.", "Electrons between the atoms, as in an electride, count as an atom's unless the density has a maximum there."], "structure": {"cell": {"a": 9.107, "b": 10.294, "c": 9.171}, "sites": [["La", "4c", 0, 0.1216, 0.25], ["Ru", "8d", 0.25, 0.25, 0], ["Al", "8e", 0.2295, 0, 0], ["Al", "8f", 0, 0.164, 0.6019], ["Al", "8f", 0, 0.3782, 0.0523], ["Al", "8g", 0.1481, 0.63, 0.25], ["Al", "8g", 0.2278, 0.3643, 0.25]], "relaxed_in": "r²SCAN", "starting_structure": "a calculated one from the Materials Project"}, "values": {"mean_charges_e": {"La": 1.29, "Ru": -4.84, "Al": 0.84}, "charges_of_unlike_sites_e": {"Al1": 1.15, "Al2": 0.78, "Al3": 0.77, "Al4": 0.61, "Al5": 0.89}, "mean_basin_volumes_Å3": {"La": 21.1, "Ru": 35.5, "Al": 12.3}}, "ground_state": {"method": "r²SCAN", "program": "our DFT code", "energy_above_hull_meV_per_atom": 0, "magnetic_order": "none"}, "run_times": {"this_property": ["Our DFT code, r²SCAN single point with Bader charges (26 atoms, 240 k-points): 61 s on 16 vCPUs (AMD EPYC)."]}}